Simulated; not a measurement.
{"formula": "Mg4ZnSe5", "space_group": "R3m", "property": "point defect", "of": {"defect": "Al on Mg's site", "site": ["Mg", "3a", 0, 0, 0.4011]}, "method": {"name": "HSE06 supercell at one k-point, with the atoms held where r²SCAN+rVV10 left them after a search in PBEsol, and corrected for its size", "program": "VASP 6.6.1, with our DFT code for the band gap and the permittivities, and pydefect 0.10.1 for the correction", "known_error": "Twenty donors' levels were 0.13 eV from measured ones on average, but the eight deeper than 0.1 eV were 0.3 off and the worst 1.2."}, "notes": ["Charges from +1 to −1 were calculated, in a supercell of 70 atoms whose images lie 11.0 Å apart. There, at one mean-value k-point, away from Γ, VASP relaxed 14 defect structures with PBEsol, and then, with r²SCAN+rVV10, the best at each charge that the defect held. A relaxation stops, often at its first step in the second functional, once it is predicted to gain under 4 meV more in the first or 8 meV in the second, and that gain is counted. One that runs out of steps may have up to 50 meV left. The size correction (after Kumagai and Oba) uses a static permittivity of 7.0 to 7.3 by axis. Of three sites it is on the one that is lowest at a charge of +1, by 0.03 and 0.06 eV in PBEsol. Its other charges were started only there, and on another site its levels may differ. Of the four sites that Mg has, only three were calculated.", "Only the nearest neighbours are listed, so longer bonds may be left out.", "The remaining notes are on the crystal's structure and ground state.", "The gap in r²SCAN+rVV10 is typically 20 to 30% too narrow, by our tests."], "caution": "Some of these results are doubtful; see the notes after them.", "structure": {"cell": {"a": 4.146, "c": 50.966}, "sites": [["Mg", "3a", 0, 0, 0], ["Mg", "3a", 0, 0, 0.1979], ["Mg", "3a", 0, 0, 0.4011], ["Mg", "3a", 0, 0, 0.5989], ["Zn", "3a", 0, 0, 0.7994], ["Se", "3a", 0, 0, 0.1475], ["Se", "3a", 0, 0, 0.3508], ["Se", "3a", 0, 0, 0.5486], ["Se", "3a", 0, 0, 0.7514], ["Se", "3a", 0, 0, 0.9497]], "relaxed_in": "r²SCAN+rVV10", "starting_structure": "a calculated one from the Alexandria database"}, "values": {"host_band_gap_eV": 3.05, "stable_charges": [1, 0], "transition_levels": [{"charges": "+1/0", "above_valence_band_eV": 2.99, "below_conduction_band_eV": 0.05, "kind": "shallow donor"}]}, "ground_state": {"method": "r²SCAN+rVV10", "program": "our DFT code", "energy_above_hull_meV_per_atom": 30, "magnetic_order": "none"}, "notes_on_the_results": {"notes": ["VASP then ran HSE06 on two of the defect's structures and on the perfect cell, with the atoms held. Those are the states that were stable in r²SCAN or might become so, and the hybrid hasn't tested any other charge. The valence-band top is the perfect cell's highest level, moved by r²SCAN's step from its k-point to the true top, and the gap of 3.0 eV is HSE06's by our DFT code.", "As the Fermi level rises through the gap, the defect's charge goes from +1 to 0. (+1/0) is shallow: no deeper state of its electron was found, and a hydrogen-like model with a calculated band mass of 0.21 free-electron masses binds it by roughly 0.054 eV. No negative state was found to be stable in the gap.", "Counting from the valence-band top, the study from r²SCAN+rVV10's energies, in the same gap, has (+1/0) shallow, about 0.054 eV from the conduction-band bottom by a hydrogen-like model.", "At a charge of +1, it has 4 Se at 2.41 Å, where Mg had 4 Se at 2.55 Å.", "In HSE06 some of the charge is in a band at a charge of 0, so that state is left out.", "These further numbers aren't settled. A state at a charge of 0 isn't counted, since some of the charge is in a band. If it is counted, then by HSE06's own states, at +1 and 0, (+1/0) lies 0.50 eV inside the conduction band. The energy of so spread an electron depends on the cell. At its one k-point, the perfect crystal's lowest empty level lies 0.88 eV above the conduction-band bottom, and the electron gains up to 0.07 eV by exchange with itself.", "A shallow level's depth isn't the hybrid's own, since the model takes its mass and permittivity from the study in r²SCAN. HSE06 often makes so wide a gap too narrow, by a few tenths of an eV or, in the widest, by over 2 eV, so levels may lie further from one edge or both than is given, and one just inside the true gap may be missed."]}, "run_times": {"this_property": ["Our DFT code, r²SCAN single point, 2 runs (10 atoms): 6 s (49 k-points) and 10 s (196 k-points) on 4 vCPUs (AMD EPYC 9R45).", "Our DFT code, r²SCAN single point with band energies, 3 runs (10 atoms): from 6 s (49 k-points, bands at 3 k-points) to 13 s (49 k-points, bands at 28 k-points) on 4 vCPUs, summing to 28 s.", "Our DFT code, HSE06 single point (10 atoms, 49 k-points): 31 s on 16 vCPUs (Intel Xeon).", "Our DFT code, r²SCAN DFPT Γ-point phonons, permittivity and Born charges with their ground state (10 atoms, 100 k-points, further k-points of its own for the field's response): 3.6 min on 4 vCPUs (Intel Xeon).", "pydefect, finite-size charge corrections, 17 runs: 2 to 3 s each on 4 vCPUs (AMD EPYC), summing to 39 s.", "Its runs, timed or not, include those on the perfect crystal, and the semilocal search for the defect's structures."]}}